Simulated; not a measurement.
{"formula": "In1.792Sc0.208O3", "space_group": "Ia-3", "property": "random alloy", "of": {"alloy": "(In1-xScx)2O3", "x": 0.104}, "method": {"name": "r²SCAN on a special quasirandom cell of 120 atoms, at 0 K and without the entropy of mixing; the gap is HSE06's without spin–orbit coupling, self-consistent on one k-point, plus what a dense mesh adds in the end members, and with degenerate band edges averaged", "program": "The DFT code, and icet 4.0 for the arrangement", "known_error": "In our tests on 31 oxides and halides of Zn, Cd, Ga, In, Ge, Sn or Sb, HSE06's gap was nearly always narrower than the measured one, by 0.55 eV on average; in 15 alloys, mostly of tetrahedral semiconductors, its bowing was 0.2 eV off on average."}, "notes": ["In our tests two codes' mixing energies differed by up to 1.3 meV per atom, which here would be 0.03 eV in the interaction parameter.", "The distances are means over each shared site's 6 nearest atoms.", "Sc is spread evenly over 2 kinds of site, though real atoms may prefer one.", "Our list of phases has no other structure of this formula, so none was compared."], "values": {"band_gap_eV": 2.95, "band_gap_with_spin_orbit_eV": 2.95, "gap_type": "direct", "valence_top_at": "Γ", "conduction_bottom_at": "Γ", "bowing_at_this_x_eV": -0.35, "end_members_gaps_in_this_structure_eV": {"In2O3": 2.6, "Sc2O3": 5.69}, "mixing_energy_meV_per_atom": 8.9, "interaction_parameter_eV_per_shared_site": 0.238, "formation_energy_eV_per_atom": -2.051, "density_g_per_cm3": 6.73, "volume_Å3_per_atom": 12.99, "volume_above_vegards_law_percent": 0.1, "mean_nearest_neighbour_distances_Å": {"In–O": 2.19, "Sc–O": 2.14}}, "structure": {"cell": {"a": 10.128}, "sites": [[{"In": 0.896, "Sc": 0.104}, "8a", 0, 0, 0], [{"In": 0.896, "Sc": 0.104}, "24d", 0.2838, 0, 0.25], ["O", "48e", 0.0955, 0.1406, 0.6319]], "relaxed_in": "r²SCAN", "starting_structure": "one between the relaxed In2O3 and Sc2O3, both begun in the structure of In2O3, which is a measured one from the Crystallography Open Database"}, "ground_state": {"method": "r²SCAN", "program": "dft", "energy_above_hull_meV_per_atom": 9}, "notes_on_the_results": {"notes": ["The structure is the supercell's average, in In2O3's symmetry, and the atoms lie up to 0.08 Å from its sites. A learned potential took the relaxation's first steps, and DFT finished it.", "The formation energy is relative to tetragonal In, hcp Sc (ferromagnetic in r²SCAN, unlike the real metal; the moments lower it by about 40 meV per atom) and O₂ molecules."]}, "run_times": {"this_property": ["The learned potential PET-MAD, first guess at the structure, which DFT may not use, 2 runs (40 atoms): 12 to 16 s each on 4 vCPUs (Intel Xeon).", "r²SCAN single point, 4 runs (40 atoms): from 11 s (24 k-points) to 43 s (3×3×3 k-mesh, spin-polarised) on 4 vCPUs, summing to 1.8 min.", "r²SCAN single point (40 atoms, 5×5×5 k-mesh): 3 s on one H100 GPU.", "r²SCAN single point, 2 runs (40 atoms): 9 s (5×5×5 k-mesh) and 25 s (3×3×3 k-mesh, spin-polarised) on 16 vCPUs.", "r²SCAN relaxation (40 atoms, 3×3×3 k-mesh, 6 steps): 6 s on one H100 GPU.", "r²SCAN relaxation, 4 runs: from 10 s (40 atoms, 3×3×3 k-mesh, 2 steps) to 11 min (120 atoms, 2×2×2 k-mesh, 5 steps) on 16 vCPUs (AMD EPYC), summing to 12 min.", "r²SCAN single point with band energies (40 atoms, 3×3×3 k-mesh, bands at 25 k-points): 3 s on one H100 GPU.", "r²SCAN single point with band energies, 4 runs (40 atoms): from 10 s (3×3×3 k-mesh, bands at 2 k-points) to 2.5 min (3 k-points, bands at 3 k-points) on 4 vCPUs, summing to 3.6 min.", "r²SCAN single point with band energies, 2 runs: 13 s (40 atoms, 3×3×3 k-mesh, bands at 25 k-points) and 14 min (120 atoms, 1 k-point, bands at 14 k-points) on 16 vCPUs.", "The learned potential PET-MAD, relaxations of the shaken end members, with the choice of their supercell (120 atoms): 47 s on 4 vCPUs (Intel Xeon).", "HSE06 single point with band energies (40 atoms, 3×3×3 k-mesh, bands at 3 k-points): 6.0 min on 32 vCPUs (Intel Xeon).", "HSE06 single point with band energies, 3 runs (40 atoms, bands at 3 k-points): from 1.7 min (3 k-points) to 2.5 min (3×3×3 k-mesh) on 16 vCPUs (Intel Xeon), summing to 6.1 min.", "icet and the learned potential PET-MAD, search for a special quasirandom structure, and its relaxation to start DFT from (120 atoms): 41 s on 4 vCPUs (Intel Xeon).", "r²SCAN+SOC single point with band energies, 2 runs (40 atoms, 3 k-points, bands at 3 k-points): 5.1 to 5.8 min each on 4 vCPUs (Intel Xeon).", "HSE06 single point with unfolded bands, 2 runs (120 atoms, 1 k-point): 34 min (bands at 2 k-points) and 50 min (bands at 1 k-point) on 16 vCPUs.", "Together these used 36 vCPU-hours and 11 s of an H100.", "Its runs, timed or not, include those on its pure end members."]}}